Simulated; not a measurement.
{"formula": "CsAcGeS4", "space_group": "P2_1/m", "property": "Bader charges", "method": {"name": "r²SCAN+rVV10, with Bader's analysis of the density", "program": "our DFT code", "known_error": "In our tests on over 100 crystals, our DFT code's and VASP's mean charges of an element differed by 0.01 e in the median, and by about 0.3 e at most, in perchlorates, where our DFT code's match a calculation with all the electrons."}, "notes": ["Sites are numbered by element in the order of the structure's list, and are given only where an element's atoms differ by 0.05 e or more.", "A Bader charge is not an oxidation state: in a salt it's usually smaller, and in an alloy it also counts how the atoms share the space.", "Our own script averages the atoms' charges, and gives any maximum of the density on a bond between two like atoms of a non-metal or metalloid to those atoms.", "The values leave out spin–orbit coupling.", "The remaining notes are on the crystal's structure and ground state.", "The gap in r²SCAN+rVV10 is typically 20 to 30% too narrow, by our tests."], "structure": {"cell": {"a": 6.736, "b": 6.817, "c": 9.495, "beta": 108.73}, "sites": [["Cs", "2e", 0.2213, 0.25, 0.4331], ["Ac", "2e", 0.2642, 0.25, 0.9515], ["Ge", "2e", 0.6985, 0.25, 0.8153], ["S", "2e", 0.8862, 0.25, 0.0569], ["S", "2e", 0.8949, 0.25, 0.6717], ["S", "4f", 0.4858, 0.5055, 0.7807]], "relaxed_in": "r²SCAN+rVV10", "starting_structure": "a calculated one from the Alexandria database"}, "values": {"mean_charges_e": {"Cs": 0.84, "Ac": 2.11, "Ge": 1.39, "S": -1.08}, "charges_of_unlike_sites_e": {"S1": -1.12, "S2": -1.06, "S3": -1.08}, "mean_basin_volumes_Å3": {"Cs": 38.6, "Ac": 24.4, "Ge": 12.3, "S": 32.7}}, "ground_state": {"method": "r²SCAN+rVV10", "program": "our DFT code", "energy_above_hull_meV_per_atom": 0, "magnetic_order": "none"}, "run_times": {"this_property": ["Our DFT code, r²SCAN+rVV10 single point with Bader charges (14 atoms, 96 k-points): 17 s on 16 vCPUs (AMD EPYC)."]}}